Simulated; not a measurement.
{"formula": "Pd2HfAl", "space_group": "Fm-3m", "property": "relaxed structure and ground state", "method": {"name": "BEEF-vdW", "program": "VASP 6.6.1", "in_general": "The crystal is relaxed with density functional theory in VASP, a plane-wave PAW code, using BEEF-vdW, a nonlocal van der Waals functional that was trained on molecules, solids and surfaces, with spin. DFT starts from a learned potential's guess (PET-MAD or PET-OMat) where that lies near the starting structure, and from the starting structure too where the guess goes far. A few collinear magnetic orders are tried wherever a moment survives, and the relaxation keeps the starting symmetry unless such an order lowers it. All this is at 0 K, for perfectly ordered crystals, without zero-point energy, spin–orbit coupling or a Hubbard U. VASP gives the energies, forces and stresses, and our own optimiser moves the atoms and the cell, with the stress corrected for the finite cutoff."}, "structure": {"cell": {"a": 6.45}, "sites": [["Pd", "8c", 0.25, 0.25, 0.25], ["Hf", "4a", 0, 0, 0], ["Al", "4b", 0.5, 0.5, 0.5]], "relaxed_in": "BEEF-vdW", "starting_structure": "a calculated one from the Materials Project", "before_relaxation": {"space_group": "Fm-3m", "cell": {"a": 6.379}, "sites": [["Pd", "8c", 0.25, 0.25, 0.25], ["Hf", "4a", 0, 0, 0], ["Al", "4b", 0.5, 0.5, 0.5]]}}, "values": {"volume_Å3_per_atom": 16.77, "density_g_per_cm3": 10.35, "formation_energy_eV_per_atom": -0.774, "band_gap_eV": 0.0, "magnetic_order": "none"}, "notes_on_the_results": {"notes": ["Relaxed Pd₂HfAl: space group Fm-3m, 4 atoms in the primitive cell, 16.77 Å³ per atom, 10.35 g/cm³", "Neighbours: Pd has 4 Hf at 2.79 Å, 4 Al at 2.79 Å and 6 Pd at 3.23 Å. Hf has 8 Pd at 2.79 Å and 6 Al at 3.23 Å. Al has 8 Pd at 2.79 Å and 6 Hf at 3.23 Å.", "Formation energy: −0.774 eV per atom, from fcc Pd (space group Fm-3m, ferromagnetic in BEEF-vdW, unlike the real metal), hcp Hf (space group P6_3/mmc) and fcc Al (space group Fm-3m).", "Magnetism: no moments. No lower state came from starting with parallel spins.", "Band gap (BEEF-vdW): none, so it is a metal. The density of states at the Fermi level, averaged over about 0.1 eV, is 0.60 per eV per atom."]}, "run_times": {"this_calculation": ["VASP, BEEF-vdW single point, 3 runs (4 atoms, light settings): from 16 s (7×7×7 k-mesh) to 37 s (7×7×7 k-mesh, spin-polarised) on 16 vCPUs, summing to 77 s.", "The learned potential PET-OMat, finite-difference Hessian to precondition DFT's relaxation, 2 runs (4 atoms): 7 s each on 4 vCPUs (Intel Xeon).", "VASP, BEEF-vdW relaxation, 2 runs (4 atoms, 3 steps): 67 s (7×7×7 k-mesh) and 2.4 min (12×12×12 k-mesh) on 16 vCPUs (AMD EPYC).", "VASP, BEEF-vdW single point with band energies (4 atoms, 9×9×9 k-mesh, bands at 72 k-points): 42 s on 16 vCPUs (AMD EPYC).", "Together these used 89 vCPU-minutes."]}}